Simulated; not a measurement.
{"formula": "RbAu(N3)4", "space_group": "C2/c", "property": "Bader charges", "method": {"name": "r²SCAN, with Bader's analysis of the density", "program": "our DFT code", "known_error": "In our tests on over 100 crystals, our DFT code's and VASP's mean charges of an element differed by 0.01 e in the median, and by about 0.3 e at most, in perchlorates, where our DFT code's match a calculation with all the electrons."}, "notes": ["Sites are numbered by element in the order of the structure's list, and are given only where an element's atoms differ by 0.05 e or more.", "A Bader charge is not an oxidation state: in a salt it's usually smaller, and in an alloy it also counts how the atoms share the space.", "Our own script averages the atoms' charges, and gives any maximum of the density on a bond between two like atoms of a non-metal or metalloid to those atoms.", "The values leave out spin–orbit coupling.", "The remaining notes are on the crystal's structure and ground state.", "r²SCAN makes azides too stable beside N₂. So an azide can seem stable though the real one would release energy by giving off N₂.", "The gap in r²SCAN is typically 20 to 30% too narrow, by our tests."], "values": {"mean_charges_e": {"Rb": 0.91, "Au": 0.99, "N": -0.16}, "charges_of_unlike_sites_e": {"N1": -0.01, "N2": -0.2, "N3": -0.27, "N4": -0.26, "N5": -0.02, "N6": -0.19}, "mean_basin_volumes_Å3": {"Rb": 26.9, "Au": 21.9, "N": 14.7}}, "structure": {"cell": {"a": 10.634, "b": 10.64, "c": 7.992, "beta": 90.81}, "sites": [["Rb", "4e", 0, 0.0803, 0.25], ["Au", "4e", 0, 0.4909, 0.25], ["N", "8f", 0.0954, 0.1813, 0.9171], ["N", "8f", 0.1095, 0.2809, 0.8664], ["N", "8f", 0.1203, 0.3471, 0.3164], ["N", "8f", 0.137, 0.3834, 0.8132], ["N", "8f", 0.1895, 0.1013, 0.5472], ["N", "8f", 0.217, 0.3771, 0.3865]], "relaxed_in": "r²SCAN", "starting_structure": "a calculated one from the Materials Project"}, "ground_state": {"method": "r²SCAN", "program": "our DFT code", "energy_above_hull_meV_per_atom": 565, "magnetic_order": "none"}, "run_times": {"this_property": ["Our DFT code, r²SCAN single point with Bader charges (28 atoms, 96 k-points): 17 s on 16 vCPUs (AMD EPYC)."]}}